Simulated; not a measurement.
{"formula": "C16H12Br2CuN8", "space_group": "P-1", "property": "orbital make-up of the electronic states", "method": {"name": "r²SCAN+rVV10, with Löwdin's projections of the states", "program": "our DFT code", "known_error": "In our tests on 61 crystals, our DFT code and VASP agreed within 0.05 eV on a centre and 1 point on a share nine times in ten, but another choice of orbitals often changes a share by 10 to 60% of itself, and typically moves a centre by 0.1 eV, or by 0.3 for an early metal's d and 0.7 for a metal's p."}, "notes": ["Our DFT code projects the states on free atoms' orbitals, made orthogonal by Löwdin's method, and our own script averages over energy, so counts and shares are approximate.", "A shell's centre is the mean energy of the middle 80% of its filled states, over all its element's atoms, and its marks are the means around their 10% and 90% points. Its count includes its share of the bonds, so a formally empty shell has one too.", "Energies are from the valence-band top, and states are counted down to −12 eV. A shell may have gaps between its marks, so its centre is a mean and needn't be a level. Weight in a distant band can pull a mark far out, and the centre too.", "The shares of the highest filled and the lowest empty state are means over any states that are degenerate with them. Those within 0.3 eV can differ, since a flatter band nearby can outweigh that state.", "The rest of the states lies in shells that aren't named, such as most elements' outer s, or in no orbital, as between the atoms. Most metals' empty p shells aren't projected on, so their neighbours' counts and shares take in part of that weight.", "These states are calculated without spin–orbit coupling, which would split Br 4p.", "The remaining notes are on the crystal's structure and ground state.", "Without a U, the gap in r²SCAN+rVV10 of a compound with moments on an open d shell can be several times too narrow.", "r²SCAN+rVV10 can choose the wrong magnetic order, or give one to a crystal that really has none."], "caution": "Some of these results are doubtful; see the notes after them.", "structure": {"cell": {"a": 7.628, "b": 8.082, "c": 8.774, "alpha": 115.64, "beta": 105.42, "gamma": 101.81}, "sites": [["Cu", "1a", 0, 0, 0], ["C", "2i", 0.0987, 0.3045, 0.691], ["C", "2i", 0.221, 0.4021, 0.3604], ["C", "2i", 0.2316, 0.4781, 0.5413], ["C", "2i", 0.2551, 0.2746, 0.8018], ["C", "2i", 0.3085, 0.5257, 0.3075], ["C", "2i", 0.3227, 0.6782, 0.6762], ["C", "2i", 0.3998, 0.7238, 0.4407], ["C", "2i", 0.4049, 0.7991, 0.6208], ["N", "2i", 0.0698, 0.1527, 0.3768], ["N", "2i", 0.1182, 0.202, 0.2668], ["N", "2i", 0.1358, 0.3161, 0.5416], ["N", "2i", 0.3776, 0.2515, 0.891], ["H", "2i", 0.038, 0.8181, 0.3665], ["H", "2i", 0.0831, 0.4411, 0.7802], ["H", "2i", 0.3043, 0.469, 0.1696], ["H", "2i", 0.3303, 0.7348, 0.8156], ["H", "2i", 0.4687, 0.8247, 0.4048], ["H", "2i", 0.4786, 0.9557, 0.72], ["Br", "2i", 0.1397, 0.7831, 0.0615]], "relaxed_in": "r²SCAN+rVV10", "starting_structure": "a measured one from the Crystallography Open Database"}, "values": {"filled_shells": {"Cu 3d": {"electrons_per_atom": 9.4, "centre_eV": -2.48, "lower_mark_eV": -4.1, "upper_mark_eV": -1.2}, "C 2p": {"electrons_per_atom": 2.8, "centre_eV": -5.5, "lower_mark_eV": -10.2, "upper_mark_eV": -1.6}, "N 2p": {"electrons_per_atom": 3.2, "centre_eV": -5.08, "lower_mark_eV": -10.2, "upper_mark_eV": -2.3}, "H 1s": {"electrons_per_atom": 0.7, "centre_eV": -6.2, "lower_mark_eV": -9.8, "upper_mark_eV": -3.5}, "Br 4p": {"electrons_per_atom": 5.6, "centre_eV": -1.24, "lower_mark_eV": -3.2, "upper_mark_eV": -0.5}}, "shares_within_0.3_eV_of_the_valence_band_top_percent": {"Br 4p": 47, "Cu 3d": 25, "N 2p": 15, "C 2p": 4, "the rest": 8}, "shares_within_0.3_eV_of_the_conduction_band_bottom_percent": {"Cu 3d": 48, "Br 4p": 31, "N 2p": 11, "C 2p": 2, "the rest": 8}, "shares_of_the_highest_filled_state_percent": {"Br 4p": 48, "Cu 3d": 25, "N 2p": 15, "C 2p": 4, "the rest": 8}, "shares_of_the_lowest_empty_state_percent": {"Cu 3d": 49, "Br 4p": 30, "N 2p": 10, "C 2p": 2, "H 1s": 1, "the rest": 8}, "other_spins_edge_below_the_valence_band_top_eV": 0.48, "other_spins_edge_above_the_conduction_band_bottom_eV": 1.26, "top_and_bottom_have_opposite_spins": true}, "ground_state": {"method": "r²SCAN+rVV10", "program": "our DFT code", "energy_above_hull_meV_per_atom": 325, "magnetic_order": "ferromagnetic", "kind_of_order_is_decided_in_this_method": false}, "notes_on_the_results": {"notes": ["What a shell has below the lowest energy that is counted, as in the 2s bands of N, O and F, is left out, so its count can be short. That limit may run through a band here, so the marks and centres of C 2p and N 2p may depend on it.", "The remaining notes are on the crystal's structure and ground state.", "The magnetic order is undecided, since the lowest states are too close to rank with confidence. The spins lie 7.6 Å or more apart and hardly couple, so they would be paramagnetic at all but the lowest temperatures.", "The gap depends on the order: in r²SCAN+rVV10 and on the same k-points, another state, with opposed spins and no net moment, has a gap that is 0.09 eV wider."]}, "run_times": {"this_property": ["Our DFT code, r²SCAN+rVV10 single point with density of states (39 atoms, 4×4×4 k-mesh, 8×8×8 k-mesh for the density of states, spin-polarised): 2.8 min on 16 vCPUs (AMD EPYC)."]}}